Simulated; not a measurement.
{"formula": "Ti2Pt8Si", "space_group": "Immm", "property": "electric field gradients and quadrupole couplings", "method": {"name": "r²SCAN", "program": "dft", "known_error": "These runs use's own PAW data, which differ from the ground state's."}, "notes": ["The gradients are for atoms at rest. Vzz is the tensor's principal value of largest size. A coupling is the size of eQVzz/h, for the isotope's tabulated quadrupole moment Q (Stone, IAEA, INDC(NDS)-0833, 2021). A site's number counts its element's sites in the structure's order.", "Spin–orbit coupling is left out, which can move the gradients at and beside Pt. In our tests it moved some heavy elements' by next to nothing, and Bi's in Bi₂Se₃ by over half."], "caution": "Some of these results are doubtful; see the notes after them.", "values": {"sites": {"Ti": {"Vzz_1e21_V_per_m2": -1.94, "asymmetry": 0.6, "isotope": "49Ti", "quadrupole_coupling_size_MHz": 11.6, "highest_NQR_line_MHz": 2.39}, "Pt1": {"Vzz_1e21_V_per_m2": -7.3, "asymmetry": 0.51, "Vzz_axis": "along b (towards a neighbouring Pt)"}, "Pt2": {"Vzz_1e21_V_per_m2": -10.6, "asymmetry": 0.83, "Vzz_axis": "along a"}, "Pt3": {"Vzz_1e21_V_per_m2": 12.7, "asymmetry": 0.08, "Vzz_axis": "at 68° to its shortest bond (to Si)"}, "Si": {"Vzz_1e21_V_per_m2": 4.91, "asymmetry": 0.45}}}, "structure": {"cell": {"a": 4.439, "b": 5.624, "c": 13.446}, "sites": [["Ti", "4i", 0, 0, 0.1879], ["Pt", "4g", 0, 0.2453, 0], ["Pt", "4j", 0.5, 0, 0.3128], ["Pt", "8l", 0, 0.2588, 0.3651], ["Si", "2c", 0.5, 0.5, 0]], "relaxed_in": "r²SCAN", "starting_structure": "a calculated one from the Alexandria database"}, "ground_state": {"method": "r²SCAN", "program": "dft", "energy_above_hull_meV_per_atom": 97, "magnetic_order": "none"}, "notes_on_the_results": {"notes": ["By Löwdin's projections in the DFT code, Pt1's d orbitals hold 9.01 electrons, and dxy + dx²−y² − (dxz + dyz)/2 − dz² is −0.06, with z along the axis of Vzz; Pt2's d orbitals hold 9.02 electrons, and dxy + dx²−y² − (dxz + dyz)/2 − dz² is +0.01, with z along the axis of Vzz; Pt3's d orbitals hold 8.97 electrons, and dxy + dx²−y² − (dxz + dyz)/2 − dz² is −0.06, with z along the axis of Vzz. These counts move charge from anions to cations, so they compare only between sites with like neighbours, and to about 0.03 electron. A positive imbalance makes Vzz more positive, but uneven p orbitals, which aren't counted, often outweigh it.", "The gradient at Pt1, Pt2 and Pt3 is what is left of large parts that cancel.", "At Ti and Si, a coarser mesh of k-points may change the gradient by up to a quarter, or by 0.04 × 10²¹ V/m² where it is small.", "We haven't compared a gradient at Pt1, Pt2 and Pt3 with measurement, so the known error doesn't cover it.", "Where the asymmetry is near 1, Vzz's sign and axis say little."]}, "run_times": {"this_property": ["r²SCAN single point with electric field gradients (11 atoms, 1,125 k-points): 2.5 min on 4 vCPUs (Intel Xeon).", "r²SCAN single point with electric field gradients on a coarser k-mesh as a check (11 atoms, 540 k-points): 61 s on 4 vCPUs (Intel Xeon).", "r²SCAN single point (11 atoms, 540 k-points): 47 s on 4 vCPUs (Intel Xeon).", "Together these used 17 vCPU-minutes."]}}